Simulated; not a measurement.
{"formula": "La8Cu3O16", "space_group": "P1", "property": "electric field gradients and quadrupole couplings", "method": {"name": "r²SCAN", "program": "dft", "known_error": "In our tests on 74 crystals, none a known magnet or with a U, 83 quadrupole couplings lay typically 10% from the measured ones, but small ones can be far off, and in four salts with nearly degenerate d orbitals Fe's Mössbauer splittings were mostly 1.6 to 3 times too large."}, "notes": ["The gradients are for atoms at rest. Vzz is the tensor's principal value of largest size. A coupling is the size of eQVzz/h, for the isotope's tabulated quadrupole moment Q (Stone, IAEA, INDC(NDS)-0833, 2021). A site's number counts its element's sites in the structure's order.", "The gradients are those of the magnetic state, whose order, uneven filling of the orbitals or slight distortion can give a site a gradient or an asymmetry that the structure's symmetry forbids. Where it makes a site's atoms differ, the largest is given. An NQR line leaves out the hyperfine field of that order, which would split it.", "The remaining notes are on the crystal's structure and ground state.", "r²SCAN can choose the wrong magnetic order, or give one to a crystal that really has none."], "caution": "The crystal's structure or ground state is in some doubt; see the notes after the results.", "structure": {"cell": {"a": 7.092, "b": 7.483, "c": 8.355, "alpha": 116.67, "beta": 96.7, "gamma": 105.22}, "sites": [["La", "1a", 0, 0, 0], ["La", "1a", -0.0017, 0.4815, 0.9964], ["La", "1a", 0.0009, 0.2417, 0.4864], ["La", "1a", 0.0072, 0.7248, 0.4841], ["La", "1a", 0.5479, 0.2027, 0.1345], ["La", "1a", 0.5516, 0.6879, 0.1378], ["La", "1a", 0.5547, 0.449, 0.6226], ["La", "1a", 0.5581, 0.934, 0.6244], ["Cu", "1a", 0.2778, 0.7157, 0.8116], ["Cu", "1a", 0.2766, 0.2145, 0.8093], ["Cu", "1a", 0.2775, 0.9648, 0.3106], ["O", "1a", 0.2731, 0.8382, 0.0595], ["O", "1a", 0.2792, 0.7246, 0.3102], ["O", "1a", 0.2819, 0.4703, 0.8113], ["O", "1a", 0.2733, 0.96, 0.8094], ["O", "1a", 0.2805, 0.5954, 0.5697], ["O", "1a", 0.2734, 0.3367, 0.0536], ["O", "1a", 0.2755, 0.2052, 0.3111], ["O", "1a", 0.2821, 0.0897, 0.5591], ["O", "1a", 0.6428, 0.0979, 0.3965], ["O", "1a", 0.6454, 0.8563, 0.8952], ["O", "1a", 0.6348, 0.3466, 0.9043], ["O", "1a", 0.6499, 0.6065, 0.4044], ["O", "1a", 0.9047, 0.3286, 0.2191], ["O", "1a", 0.9107, 0.8222, 0.2163], ["O", "1a", 0.9104, 0.5675, 0.7111], ["O", "1a", 0.9204, 0.0864, 0.7212]], "relaxed_in": "r²SCAN", "starting_structure": "a calculated one from the Materials Project"}, "values": {"sites": {"La1": {"Vzz_1e21_V_per_m2": -18.8, "asymmetry": 0.11, "isotope": "139La", "quadrupole_coupling_size_MHz": 93.5, "highest_NQR_line_MHz": 20.0}, "La2": {"Vzz_1e21_V_per_m2": -13.9, "asymmetry": 0.24, "isotope": "139La", "quadrupole_coupling_size_MHz": 69.1, "highest_NQR_line_MHz": 14.7}, "La3": {"Vzz_1e21_V_per_m2": -16.2, "asymmetry": 0.07, "isotope": "139La", "quadrupole_coupling_size_MHz": 80.6, "highest_NQR_line_MHz": 17.3}, "La4": {"Vzz_1e21_V_per_m2": -18.1, "asymmetry": 0.05, "isotope": "139La", "quadrupole_coupling_size_MHz": 90.2, "highest_NQR_line_MHz": 19.3}, "La5": {"Vzz_1e21_V_per_m2": -17.5, "asymmetry": 0.2, "isotope": "139La", "quadrupole_coupling_size_MHz": 87.3, "highest_NQR_line_MHz": 18.6}, "La6": {"Vzz_1e21_V_per_m2": -17.1, "asymmetry": 0.24, "isotope": "139La", "quadrupole_coupling_size_MHz": 85.3, "highest_NQR_line_MHz": 18.2}, "La7": {"Vzz_1e21_V_per_m2": -18.5, "asymmetry": 0.08, "isotope": "139La", "quadrupole_coupling_size_MHz": 91.9, "highest_NQR_line_MHz": 19.7}, "La8": {"Vzz_1e21_V_per_m2": -13.7, "asymmetry": 0.12, "isotope": "139La", "quadrupole_coupling_size_MHz": 68.0, "highest_NQR_line_MHz": 14.6}, "Cu1": {"Vzz_1e21_V_per_m2": -14.7, "asymmetry": 0.04, "Vzz_axis": "at 90° to its shortest bond (to O)", "isotope": "63Cu", "quadrupole_coupling_size_MHz": 78.3, "highest_NQR_line_MHz": 39.2}, "Cu2": {"Vzz_1e21_V_per_m2": -9.57, "asymmetry": 0.56, "Vzz_axis": "at 90° to its shortest bond (to O)", "isotope": "63Cu", "quadrupole_coupling_size_MHz": 50.9, "highest_NQR_line_MHz": 26.7}, "Cu3": {"Vzz_1e21_V_per_m2": -14.5, "asymmetry": 0.26, "Vzz_axis": "at 90° to its shortest bond (to O)", "isotope": "63Cu", "quadrupole_coupling_size_MHz": 77.4, "highest_NQR_line_MHz": 39.1}, "O1": {"Vzz_1e21_V_per_m2": 12.0, "asymmetry": 0.29, "isotope": "17O", "quadrupole_coupling_size_MHz": 7.41, "highest_NQR_line_MHz": 2.19}, "O2": {"Vzz_1e21_V_per_m2": 9.08, "asymmetry": 0.31, "isotope": "17O", "quadrupole_coupling_size_MHz": 5.62, "highest_NQR_line_MHz": 1.65}, "O3": {"Vzz_1e21_V_per_m2": 12.2, "asymmetry": 0.24, "isotope": "17O", "quadrupole_coupling_size_MHz": 7.53, "highest_NQR_line_MHz": 2.23}, "O4": {"Vzz_1e21_V_per_m2": 12.1, "asymmetry": 0.23, "isotope": "17O", "quadrupole_coupling_size_MHz": 7.52, "highest_NQR_line_MHz": 2.23}, "O5": {"Vzz_1e21_V_per_m2": 9.48, "asymmetry": 0.29, "isotope": "17O", "quadrupole_coupling_size_MHz": 5.87, "highest_NQR_line_MHz": 1.73}, "O6": {"Vzz_1e21_V_per_m2": 7.13, "asymmetry": 0.26, "isotope": "17O", "quadrupole_coupling_size_MHz": 4.42, "highest_NQR_line_MHz": 1.31}, "O7": {"Vzz_1e21_V_per_m2": 9.05, "asymmetry": 0.33, "isotope": "17O", "quadrupole_coupling_size_MHz": 5.6, "highest_NQR_line_MHz": 1.65}, "O8": {"Vzz_1e21_V_per_m2": 12.2, "asymmetry": 0.26, "isotope": "17O", "quadrupole_coupling_size_MHz": 7.54, "highest_NQR_line_MHz": 2.23}, "O9": {"Vzz_1e21_V_per_m2": -1.6, "asymmetry": 0.31, "isotope": "17O", "quadrupole_coupling_size_MHz": 0.993, "highest_NQR_line_MHz": 0.293}, "O10": {"Vzz_1e21_V_per_m2": -2.27, "asymmetry": 0.17, "isotope": "17O", "quadrupole_coupling_size_MHz": 1.41, "highest_NQR_line_MHz": 0.419}, "O11": {"Vzz_1e21_V_per_m2": -0.56, "asymmetry": 0.44, "isotope": "17O", "quadrupole_coupling_size_MHz": 0.346, "highest_NQR_line_MHz": 0.1}, "O12": {"Vzz_1e21_V_per_m2": -3.24, "asymmetry": 0.04, "isotope": "17O", "quadrupole_coupling_size_MHz": 2.01, "highest_NQR_line_MHz": 0.602}, "O13": {"Vzz_1e21_V_per_m2": -3.22, "asymmetry": 0.09, "isotope": "17O", "quadrupole_coupling_size_MHz": 1.99, "highest_NQR_line_MHz": 0.597}, "O14": {"Vzz_1e21_V_per_m2": -1.58, "asymmetry": 0.31, "isotope": "17O", "quadrupole_coupling_size_MHz": 0.977, "highest_NQR_line_MHz": 0.288}, "O15": {"Vzz_1e21_V_per_m2": -2.23, "asymmetry": 0.2, "isotope": "17O", "quadrupole_coupling_size_MHz": 1.38, "highest_NQR_line_MHz": 0.41}, "O16": {"Vzz_1e21_V_per_m2": -0.57, "asymmetry": 0.36, "isotope": "17O", "quadrupole_coupling_size_MHz": 0.35, "highest_NQR_line_MHz": 0.102}}}, "ground_state": {"method": "r²SCAN", "program": "dft", "energy_above_hull_meV_per_atom": 45, "magnetic_order": "antiferromagnetic"}, "notes_on_the_results": {"notes": ["By Löwdin's projections, Cu1's d orbitals hold 9.23 electrons, and dxy + dx²−y² − (dxz + dyz)/2 − dz² is −0.62, with z along the axis of Vzz; Cu2's d orbitals hold 9.25 electrons, and dxy + dx²−y² − (dxz + dyz)/2 − dz² is −0.47, with z along the axis of Vzz; Cu3's d orbitals hold 9.18 electrons, and dxy + dx²−y² − (dxz + dyz)/2 − dz² is −0.64, with z along the axis of Vzz. These counts move charge from anions to cations, so they compare only between sites with like neighbours, and to about 0.03 electron. A positive imbalance makes Vzz more positive, but uneven p orbitals, which aren't counted, often outweigh it.", "The remaining notes are on the crystal's structure and ground state.", "Without a U, the gap in r²SCAN of a compound with moments on an open d shell can be several times too narrow."]}, "run_times": {"this_property": ["r²SCAN single point with electric field gradients (54 atoms, 144 k-points, spin-polarised): 16 min on 16 vCPUs (AMD EPYC).", "r²SCAN single point (54 atoms, 144 k-points, spin-polarised): 27 min on 16 vCPUs (Intel Xeon).", "Together these used 11 vCPU-hours."]}}